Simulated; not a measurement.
{"formula": "C14H12N2O6Zn", "space_group": "C2/c", "property": "refractive index and optical absorption", "method": {"name": "r²SCAN+rVV10 by independent particles, moved to HSE06's gap, without excitons, local fields, phonons or spin–orbit coupling", "program": "dft", "known_error": "In our tests on 54 crystals with direct gaps over 1.2 eV, it missed the refractive index measured below the gap by 3% on average, while Abbe numbers were about a quarter too high, and absorption near the edge was often only half the measured."}, "notes": ["Local fields would lower the index and the absorption most for light polarised perpendicular to its chains.", "The onsets share the error of HSE06's gap. In our tests on 150 semiconductors to which it gave 1 to 4 eV, HSE06 missed the measured gap by 0.3 eV on average, and was up to about 1 eV too narrow in ionic ones.", "Coordinates of k are in the reciprocal axes of the conventional cell.", "The remaining notes are on the crystal's structure and ground state.", "The gap in r²SCAN+rVV10 is typically 20 to 30% too narrow, by our tests."], "caution": "Some of these results are doubtful; see the notes after them.", "values": {"refractive_index_at_long_wavelengths": 1.89, "electronic_permittivity": 3.58, "refractive_index_at_589_nm": 2.0, "refractive_index_at_589_nm_by_polarisation": {"at 40° from c": 1.89, "at 39° from a": 2.05, "along b": 2.06}, "birefringence_at_long_wavelengths": 0.08, "birefringence_at_589_nm": 0.164, "abbe_number": 8.9, "onset_of_direct_absorption_at_1_per_μm_eV": 3.56, "onset_above_band_gap_eV": 0.43, "onset_of_direct_absorption_at_10_per_μm_eV": 3.58, "direct_absorption_at_589_nm_per_μm": 0, "efficiency_of_an_ideal_solar_cell_0.5_μm_thick_by_direct_absorption_percent": 1.5}, "structure": {"cell": {"a": 21.91, "b": 4.849, "c": 12.077, "beta": 91.23}, "sites": [["N", "8f", 0.2503, 0.1966, 0.4526], ["H", "8f", 0.0374, 0.2604, 0.4328], ["H", "8f", 0.0511, 0.1012, 0.3182], ["H", "8f", 0.0839, 0.1591, 0.944], ["H", "8f", 0.1606, 0.0803, 0.2722], ["H", "8f", 0.161, 0.5091, 0.8993], ["H", "8f", 0.2366, 0.4393, 0.2291], ["Zn", "4e", 0, 0.5481, 0.25], ["C", "8f", 0.0722, 0.1223, 0.6373], ["C", "8f", 0.118, 0.0917, 0.11], ["C", "8f", 0.1185, 0.2142, 0.0051], ["C", "8f", 0.1607, 0.1741, 0.1908], ["C", "8f", 0.1612, 0.4134, 0.9802], ["C", "8f", 0.2034, 0.3742, 0.1667], ["C", "8f", 0.2041, 0.4949, 0.0616], ["O", "8f", 0.0372, 0.2751, 0.3506], ["O", "8f", 0.0384, 0.2353, 0.5665], ["O", "8f", 0.0682, 0.186, 0.7407]], "relaxed_in": "r²SCAN+rVV10", "starting_structure": "a measured one from the Crystallography Open Database"}, "ground_state": {"method": "r²SCAN+rVV10", "program": "dft", "energy_above_hull_meV_per_atom": 207, "magnetic_order": "none"}, "notes_on_the_results": {"notes": ["Every transition is moved up by 1.13 eV, which makes the least direct gap 3.14 eV, as in HSE06. That is also its band gap, to within 0.02 eV.", "The transition across r²SCAN+rVV10's least direct gap, at the zone-boundary point k = (0.5, 0.5, 0), is forbidden or nearly so: its Kane energy 2|p|²/m is under 0.01 eV. The first transition at that point whose mean Kane energy is 1 eV or more lies 0.49 eV higher.", "Direct absorption that is under 1 per μm, but can still matter in a thick piece, begins at the least direct gap of 3.14 eV.", "Some polarisation reaches 1 per μm at 3.16 eV, but from 3.27 to 3.54 eV none does, and only at 4.05 eV do they all. The first polarisation lies along b and the last at 4° from c, 90° apart. In between, the strongest absorption falls back to 0.00 per μm, at 3.45 eV.", "Up to 10 eV, the mean ε₂, smoothed by 0.1 eV, has 6 peaks, of which the lowest in energy and the most prominent are 10 at 3.7 eV, 2.7 at 5.9 eV, 3.4 at 6.4 eV and 2.0 at 8.8 eV.", "Sunlight (AM1.5G) offers 1.3 mA/cm² above the band gap of 3.13 eV, of which a film 500 nm thick on a mirror, with no reflection at its front, absorbs 0.6. With only the radiative loss of a perfect absorber with that gap, a film's efficiency would be 1.5%.", "A weaker band lies below the main absorption, and the onset at 1 per μm may be either's."]}, "run_times": {"this_property": ["HSE06 single point with band energies (70 atoms, 25 k-points, bands at 5 k-points): 37 s on 32 vCPUs (AMD EPYC).", "r²SCAN+rVV10 single point with independent-particle optics (70 atoms, 36 k-points, 287 bands, k·p interpolation between the k-points): 41 s on 16 vCPUs (AMD EPYC).", "r²SCAN+rVV10 single point with independent-particle optics (70 atoms, 36 k-points, 1 k-point for the optics, 89 empty bands): 22 s on 16 vCPUs (AMD EPYC).", "Together these used 37 vCPU-minutes."]}}